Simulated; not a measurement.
{"formula": "Y2RuZn16", "space_group": "R3m", "property": "optical response and colour of a metal", "method": {"name": "r²SCAN", "program": "dft", "known_error": "In our tests on 21 metals, its reflectance near 633 nm missed the measured one by 4 percentage points in the median, but by 19 to 28 in copper, TiN and AuAl₂, and in an earlier test by 38 in VN."}, "notes": ["The spectrum is that of independent particles, without local fields or spin–orbit coupling. The free electrons' damping isn't calculated, but taken as 0.1 eV. The transitions between bands are smeared by 0.1 eV, and their lifetimes, which would smooth peaks and dips, are left out.", "A reflectance is a flat surface's at normal incidence, and the colour is that of its mirror reflection in daylight. They and ε are means over polarisations. The film is free-standing and has that mean ε, and the sunlight is AM1.5G. The sphere is far smaller than the wavelength, and a value for a range is a mean over photon energy.", "The lowest plasmon is taken as the first energy at which ε₁ rises through zero with an ε₂ under 2, or under 5 if that zero is sharp. The strongest peak of energy loss can lie far higher. Over 8 eV ε₁ often grazes zero, so the plasmon can be many eV wide, and another zero could have counted. Its energy hasn't been tested against measurement."], "values": {"unscreened_plasma_energy_of_free_electrons_eV": 3.13, "least_unscreened_plasma_energy_over_polarisations_eV": 2.92, "polarisation_of_plasmon_and_onset": "along c", "lowest_plasmon_eV": 13.53, "interband_onset_eV": null, "reflectance_percent": {"450 nm": 56, "550 nm": 61, "633 nm": 62, "650 nm": 63}, "permittivity_at_633_nm": {"ε1": -7.3, "ε2": 22}, "interband_ε2": {"0.5 eV": 113, "0.75 eV": 71, "1 eV": 55, "1.25 eV": 39, "1.5 eV": 30, "2 eV": 22, "3 eV": 15, "5 eV": 8.3}, "plasmonic_quality_−ε1/ε2_at_633_nm": 0.32, "colour_CIELAB": {"L*": 82, "a*": 0, "b*": 4, "C*": 4}, "sunlight_absorbed_by_an_opaque_piece_percent": 35, "daylight_through_a_10_nm_film_percent": 21, "width_of_hyperbolic_range_eV": 0.0, "absorption_of_a_small_sphere_in_water_um2_per_um3": {"400 to 700 nm": 15, "700 to 1350 nm": 4.0}, "mean_interband_ε2_from_800_to_2500_nm": 58}, "structure": {"cell": {"a": 8.873, "c": 12.902}, "sites": [["Y", "3a", 0, 0, 0], ["Y", "3a", 0, 0, 0.335], ["Ru", "3a", 0, 0, 0.5618], ["Zn", "3a", 0, 0, 0.762], ["Zn", "9b", 0.1637, 0.8363, 0.4923], ["Zn", "9b", 0.166, 0.834, 0.1432], ["Zn", "9b", 0.1725, 0.8275, 0.8427], ["Zn", "18c", 0.0465, 0.3794, 0.3244]], "relaxed_in": "r²SCAN", "starting_structure": "a calculated one from the Alexandria database"}, "ground_state": {"method": "r²SCAN", "program": "dft", "energy_above_hull_meV_per_atom": 15, "magnetic_order": "none"}, "notes_on_the_results": {"notes": ["The free electrons' plasma energy is 3.13 eV (2.9 across c and 3.5 along c). The plasmon is given for light polarised along c, where the crystal conducts best. With the transitions between bands, the lowest plasmon lies at 13.53 eV, where that polarisation's ε₁ rises through zero and ε₂, with the free electrons' part, is 0.72.", "For light polarised along c, the ε₂ of the transitions between bands is already over 1 at 0.3 eV, the lowest energy that is looked at, so no onset is given. A clear window, in which it stays under 1 just above the plasmon, is looked for only where the plasmon lies under 5 eV.", "At 633 nm, depending on the polarisation, it reflects 59% across c and 67% along c, a contrast of 8 points.", "The absorption of a small sphere of it in water has no strong, clear peak between 0.5 and 5 eV, but rises to 60 μm² per μm³ by 5 eV. The sphere's plasmon needs ε₁ near −3.5 and a small ε₂."]}, "run_times": {"this_property": ["r²SCAN single point with independent-particle optics (19 atoms, 200 k-points, 221 bands, k·p interpolation between the k-points): 2.4 min on 4 vCPUs (AMD EPYC)."]}}